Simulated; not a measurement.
{"formula": "MnFeO3", "space_group": "Ibca", "property": "effective masses", "method": {"name": "r²SCAN+U without spin–orbit coupling or phonons, as the bare bands' conductivity masses, averaged over each edge's carriers at 300 K", "program": "The DFT code and BoltzTraP2 26.3.1"}, "notes": ["A carrier's mass is the harmonic mean over directions.", "The distance to the next band is the least at one k-point, among the states within 0.1 eV of the edge.", "The moments are held in their order, which a real crystal may have lost at 300 K. Another order, even of nearly the same energy, can halve or double a heavy mass.", "Values are capped at 50 mₑ. A heavier mass is only rough, and the interpolation's noise can make it far too light.", "These masses can depend strongly on the U, and with the same U two codes differed by a quarter in one of our tests. Real carriers in such a crystal may hop as small polarons, which are left out.", "The remaining notes are on the crystal's structure and ground state.", "In our tests on oxides, the gap in r²SCAN with a U missed measured ones by 0.5 eV on average, and was about as often too wide as too narrow.", "r²SCAN+U can choose the wrong magnetic order, or give one to a crystal that really has none."], "caution": "Some of these results are doubtful; see the notes after them.", "values": {"electron_mass_mₑ": 4.7, "electron_masses_by_direction_mₑ": {"along c": 1.9, "along b": 15, "along a": 20}, "electron_density_of_states_mass_mₑ": 4.5, "effective_density_of_conduction_states_at_300_K_per_cm3": 2.4e+20, "distance_to_the_next_conduction_band_of_its_spin_eV": 0.04, "hole_mass_mₑ": 4.5, "hole_masses_by_direction_mₑ": {"along c": 1.5, "along a": "over 50", "along b": "over 50"}, "hole_density_of_states_mass_mₑ": 6.7, "effective_density_of_valence_states_at_300_K_per_cm3": 4.3e+20, "distance_to_the_next_valence_band_of_its_spin_eV": 0.07}, "structure": {"cell": {"a": 9.402, "b": 9.504, "c": 9.44}, "sites": [["Mn", "8c", 0.2166, 0, 0.25], ["Mn", "8d", 0.25, 0.2182, 0], ["Fe", "8a", 0, 0, 0], ["Fe", "8e", 0, 0.25, 0.2892], ["O", "16f", 0.0833, 0.1251, 0.1472], ["O", "16f", 0.1332, 0.1435, 0.4204], ["O", "16f", 0.1425, 0.0936, 0.8641]], "relaxed_in": "r²SCAN+U (U = 1.7 eV on Mn and 2.5 eV on Fe)", "starting_structure": "a calculated one from the Materials Project"}, "ground_state": {"method": "r²SCAN+U", "program": "dft", "energy_above_hull_meV_per_atom": 17, "magnetic_order": "antiferromagnetic", "kind_of_order_is_decided_in_this_method": false}, "notes_on_the_results": {"notes": ["Holes: 1.53 mₑ along c, 80 along a and 150 along b, with a harmonic mean of 4.47. Their density-of-states mass, with all bands and valleys, is 6.66 mₑ. At the edge's own wavevector, the next band of its spin lies 0.15 eV lower. Among the states within 0.1 eV of the edge, that vertical distance falls to about 0.07 eV.", "The gap of these bands, 1.32 eV, is well under HSE06's, 2.59, but HSE06 can overstate the gaps of such compounds, so either may be the nearer.", "The magnetic cell is twice as large as the crystal's primitive cell. That folds the bands, so the next band can be the same one, brought from another wavevector.", "The remaining notes are on the crystal's structure and ground state.", "The magnetic order is undecided, since the lowest states are too close to rank with confidence.", "In rougher runs, whose k-points may differ, another magnetic order lies only 1.1 meV per Mn or Fe atom above the one that is given, and has a gap in r²SCAN+U that is about 0.5 eV narrower.", "In its magnetic order, a distortion shifts atoms by up to 0.03 Å, which is averaged out in the structure that is given."], "on_the_method": {"known_error": "We have no test on magnets or on bands as narrow as its electrons' and holes', whose masses depend strongly on the functional and the U, and whose real carriers often hop as small polarons."}}, "run_times": {"this_property": ["r²SCAN+U single point with band energies, 11 runs (80 atoms, 54 k-points, spin-polarised): from 1.8 min (bands at 25 k-points) to 5.7 min (bands at 108 k-points) on 16 vCPUs (AMD EPYC), summing to 52 min.", "BoltzTraP2, band interpolation and Boltzmann transport (80 atoms, 28 bands, 427 irreducible k-points): 6 s on 4 vCPUs (AMD EPYC).", "Together these used 14 vCPU-hours."]}}